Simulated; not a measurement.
{"conductor": "Co (fcc)", "space_group": "Fm-3m (225)", "shape": "a free-standing (111) film", "atoms_in_the_bare_cut's_repeat": "Co9", "nominal_thickness_nm_at_PBEsol's_lattice": 1.8, "series": ["The (111) films of Co (fcc)", "Conductors' bare films of about 1.8 nm in thickness"], "about": "The ballistic conductance counts the channels that are open along the current, with the atoms at rest. It's the most that this perfect periodic structure could pass, with ideal contacts, and isn't a resistivity: a real line conducts far less once it's longer than a mean free path, and roughness can scatter its surface's states most.", "method": "Plane-wave PAW DFT in VASP, in PBEsol, r²SCAN and RPBE, at 450 eV, with the datasets Co, about 15 Å of vacuum and no dipole correction. The structure is PBEsol's, and in r²SCAN and RPBE it's scaled evenly to that method's own bulk volume, without being relaxed again. The self-consistent run, which gives the work function, has a Gaussian smearing of 0.06 eV, and k-points that span 60 Å or more. In its fixed potential we took the bands and their slopes at 980 k-points in PBEsol, on a mesh that is 2 times as fine near the Fermi level. Our own script then continued each level linearly across its cell of that mesh, found the chemical potential at 300 K, and averaged the number of open channels over the electrons' energies. The bulk's values are calculated likewise, along the same direction. The nominal thickness is that of a layer that holds the conductor's atoms at the bulk's mean volume for an atom. The excess energy is at 0 K, over as much of the bulk crystal as its atoms make. 1 fΩ m² is 10⁻¹⁵ Ω m², and one quantum is 77.5 µS.", "structure_found_by": "It's a flat cut through the crystal. It keeps PBEsol's bulk lattice along its plane, in the shortest repeat. PBEsol relaxed all its atoms, both as cut and from a shaken start with no symmetry. The shaken one ended no lower, to within 5 meV, so PBEsol then relaxed the other. Longer repeats and other packings weren't searched, so it needn't be the lowest form, and a real film might reconstruct or break up. PBEsol's relaxation has 0.1 eV of smearing, and k-points that span 40 Å or more. With those it also tried a start with parallel moments and one with mixed signs, and larger moments where a start didn't settle. As in the bulk, it was relaxed with moments, and the lowest state was kept. The other methods start from its moments. Each method's final run also started from larger moments, whose state is taken, with no further relaxation, if it's over 3 meV lower. Another magnetic order may be lower still.", "tests": "Our sums gave free electrons' exact conductance within 1% in one, two and three dimensions, but they can miscount at a node or a small gap, usually upwards, unless the mesh there is very fine. Several metals' bulk conductances are within about 1% of those that a second code, our DFT code, gave by another method, and CoSi's and CuAl2's within 3%. A finer mesh moved most tested bulks' by at most about 1%. In seven films, of Cu, Ru, Mo, NiAl, MoP, CoSi and NbAs, a cutoff of 600 eV, 5 Å more vacuum, denser k-points or a finer mesh for the bands moved r²SCAN's conductance by at most 1.1%, its excess energy by 0.4% and its work function by 0.03 eV (0.7%). ", "lab_check": "The conductance hasn't been checked against measurements. The work functions missed our check, on 24 clean faces of ten elements, in films of 1.5 nm or more, against Derry, Kern and Worth's recommended values (as arXiv:1902.07811 quotes them). On average r²SCAN's were 0.28 eV (5.9%) off, PBEsol's 0.20 eV (4.2%) and RPBE's 0.41 eV (8.7%), mostly too low, where our mark was 5%. Their changes between faces were 38 to 43% off, against a mark of 35%, though about 89% had the right sign.", "doubts": ["Some of these results are doubtful; see the notes after them."], "results": {"PBEsol": {"ballistic_conductance_along": {"[10-1]": {"in_quanta_of_2e2_over_h_per_nm_of_width": 30.3, "per_area_of_the_cross_section_per_fOhm_m2": 1.3, "the_bulk's_per_fOhm_m2": 1.66, "over_the_bulk's": 0.784, "quanta_with_the_chemical_potential_shifted_by_eV": {"-0.2": 28.0, "-0.1": 28.6, "+0.1": 31.6, "+0.2": 32.6}, "percent_in_the_up_spin": 40, "conductivity_over_the_bulk's_if_all_states_had_one_lifetime": 0.771}, "[1-21]": {"in_quanta_of_2e2_over_h_per_nm_of_width": 29.5, "per_area_of_the_cross_section_per_fOhm_m2": 1.27, "the_bulk's_per_fOhm_m2": 1.68, "over_the_bulk's": 0.759, "quanta_with_the_chemical_potential_shifted_by_eV": {"-0.2": 27.0, "-0.1": 27.8, "+0.1": 30.6, "+0.2": 31.7}, "percent_in_the_up_spin": 39, "conductivity_over_the_bulk's_if_all_states_had_one_lifetime": 0.771}}, "density_of_states_at_the_chemical_potential_per_eV_and_atom_of_the_conductor": 1.23, "the_bulk's_density_of_states": 1.17, "work_function_eV": 5.17, "excess_energy_eV_per_atom": 0.178, "excess_energy_per_nominal_surface_J_m2": 2.47, "moments_in_the_atoms'_spheres_muB": {"least": 1.6, "most": 1.7, "sum": 14.7}}, "r²SCAN": {"lengths_scaled_by": 1.0144, "ballistic_conductance_along": {"[10-1]": {"in_quanta_of_2e2_over_h_per_nm_of_width": 26.9, "per_area_of_the_cross_section_per_fOhm_m2": 1.14, "the_bulk's_per_fOhm_m2": 1.3, "over_the_bulk's": 0.877, "quanta_with_the_chemical_potential_shifted_by_eV": {"-0.2": 27.1, "-0.1": 27.0, "+0.1": 26.9, "+0.2": 27.8}, "percent_in_the_up_spin": 50, "conductivity_over_the_bulk's_if_all_states_had_one_lifetime": 0.865}, "[1-21]": {"in_quanta_of_2e2_over_h_per_nm_of_width": 25.5, "per_area_of_the_cross_section_per_fOhm_m2": 1.08, "the_bulk's_per_fOhm_m2": 1.27, "over_the_bulk's": 0.855, "quanta_with_the_chemical_potential_shifted_by_eV": {"-0.2": 25.8, "-0.1": 25.7, "+0.1": 25.5, "+0.2": 26.4}, "percent_in_the_up_spin": 49, "conductivity_over_the_bulk's_if_all_states_had_one_lifetime": 0.865}}, "density_of_states_at_the_chemical_potential_per_eV_and_atom_of_the_conductor": 0.655, "the_bulk's_density_of_states": 0.623, "work_function_eV": 5.08, "excess_energy_eV_per_atom": 0.176, "excess_energy_per_nominal_surface_J_m2": 2.38, "moments_in_the_atoms'_spheres_muB": {"least": 1.87, "most": 1.91, "sum": 16.99}}, "RPBE": {"lengths_scaled_by": 1.0254, "ballistic_conductance_along": {"[10-1]": {"in_quanta_of_2e2_over_h_per_nm_of_width": 29.4, "per_area_of_the_cross_section_per_fOhm_m2": 1.23, "the_bulk's_per_fOhm_m2": 1.59, "over_the_bulk's": 0.774, "quanta_with_the_chemical_potential_shifted_by_eV": {"-0.2": 28.2, "-0.1": 27.9, "+0.1": 30.3, "+0.2": 31.9}, "percent_in_the_up_spin": 42, "conductivity_over_the_bulk's_if_all_states_had_one_lifetime": 0.792}, "[1-21]": {"in_quanta_of_2e2_over_h_per_nm_of_width": 28.4, "per_area_of_the_cross_section_per_fOhm_m2": 1.19, "the_bulk's_per_fOhm_m2": 1.6, "over_the_bulk's": 0.748, "quanta_with_the_chemical_potential_shifted_by_eV": {"-0.2": 27.0, "-0.1": 26.7, "+0.1": 29.3, "+0.2": 30.8}, "percent_in_the_up_spin": 40, "conductivity_over_the_bulk's_if_all_states_had_one_lifetime": 0.792}}, "density_of_states_at_the_chemical_potential_per_eV_and_atom_of_the_conductor": 1.23, "the_bulk's_density_of_states": 1.24, "work_function_eV": 4.81, "excess_energy_eV_per_atom": 0.14, "excess_energy_per_nominal_surface_J_m2": 1.84, "moments_in_the_atoms'_spheres_muB": {"least": 1.7, "most": 1.76, "sum": 15.44}}}, "agreement_on_the_conductance_per_area": {"[10-1]": {"range_across_methods_as_percent_of_their_mean": 13, "it_is": "below the bulk's in every method"}, "[1-21]": {"range_across_methods_as_percent_of_their_mean": 16, "it_is": "below the bulk's in every method"}}, "inside_the_film": {"about": "In PBEsol. The shares of the conductance along [10-1] weigh each state by its projections on the atoms' spheres, which favour d orbitals.", "layers": 9, "spacings_of_the_top_layers_in_the_bulk_and_here_A": [[1.999, 1.937], [1.999, 2.035], [1.999, 1.987]], "percent_of_the_conductance_by_layer_from_the_top": [["Co", 10.9], ["Co", 9.1], ["Co", 12.7], ["Co", 10.8], ["Co", 12.9], ["Co", 10.8], ["Co", 12.7], ["Co", 9.1], ["Co", 10.9]]}, "structure_in_PBEsol": {"repeat_A": [[2.4482, 0.0, 0.0], [1.2241, 2.1202, 0.0]], "currents'_directions": {"[10-1]": [1.0, 0.0, 0.0], "[1-21]": [0.0, -1.0, 0.0]}, "atoms_A": [["Co", 2.448, 1.413, 7.537], ["Co", 1.224, 0.707, 9.474], ["Co", 0.0, 0.0, 11.509], ["Co", 2.448, 1.413, 13.496], ["Co", 1.224, 0.707, 15.5], ["Co", 0.0, 0.0, 17.504], ["Co", 2.448, 1.413, 19.491], ["Co", 1.224, 0.707, 21.526], ["Co", 0.0, 0.0, 23.463]], "their_moments_muB": [1.71, 1.64, 1.6, 1.61, 1.6, 1.61, 1.6, 1.64, 1.71]}, "notes_on_the_results": {"doubts": ["A start with moments didn't settle or gave no result, so a lower magnetic state may be missed."]}, "run_times": ["PBEsol relaxation of a bulk crystal, in VASP, 2 runs (1 atoms): 10 to 25 s each on 16 vCPUs (AMD EPYC).", "PBEsol bands of a bulk crystal, in VASP (1 atoms): 62 s on 16 vCPUs (AMD EPYC).", "r²SCAN relaxation of a bulk crystal, in VASP, 2 runs (1 atoms): 33 to 88 s each on 16 vCPUs (AMD EPYC, Intel Xeon).", "r²SCAN bands of a bulk crystal, in VASP (1 atoms): 615 s on 16 vCPUs (Intel Xeon).", "RPBE relaxation of a bulk crystal, in VASP, 2 runs (1 atoms): 8 to 26 s each on 16 vCPUs (AMD EPYC, Intel Xeon).", "RPBE bands of a bulk crystal, in VASP (1 atoms): 93 s on 16 vCPUs (AMD EPYC).", "PBEsol relaxation of a film, in VASP, 3 runs (9 atoms): 187 to 619 s each on 16 vCPUs (AMD EPYC, Intel Xeon).", "PBEsol single point of a film, in VASP, 4 runs (9 atoms): 164 to 832 s each on 16 vCPUs (AMD EPYC, Intel Xeon).", "PBEsol bands of a film, in VASP (9 atoms): 1,398 s on 16 vCPUs (AMD EPYC).", "PBEsol single point of a bulk crystal, in VASP (1 atoms): 74 s on 16 vCPUs (AMD EPYC).", "r²SCAN bands of a film, in VASP (9 atoms): 4,357 s on 16 vCPUs (Intel Xeon).", "r²SCAN single point of a film, in VASP (9 atoms): 1,199 s on 16 vCPUs (Intel Xeon).", "r²SCAN single point of a bulk crystal, in VASP (1 atoms): 215 s on 16 vCPUs (AMD EPYC).", "RPBE bands of a film, in VASP (9 atoms): 2,398 s on 16 vCPUs (AMD EPYC).", "RPBE single point of a film, in VASP (9 atoms): 306 s on 16 vCPUs (AMD EPYC).", "RPBE single point of a bulk crystal, in VASP (1 atoms): 97 s on 16 vCPUs (AMD EPYC)."]}